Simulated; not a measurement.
{"material": "amorphous Sc₀.₇Nb₀.₃O₁.₈ on Si", "family": "amorphous insulators on silicon, germanium and other cubic channels", "design": {"channel": "Si", "host": "Sc", "guest": "Nb", "share": 0.3, "nitrogen": 0}, "what": "one periodic stack of amorphous Sc₀.₇Nb₀.₃O₁.₈ and Si(001), with two interfaces", "formula": "Nb12Sc28O88Si88", "method": "A stack is periodic, with two abrupt interfaces on Si(001), and has no native oxide, interlayer, hydrogen or fixed charge. The insulator has just enough extra anions to take the electrons of the faces' cut bonds. The insulator was melted and quenched between the faces by the learned potential PET-MAD, with every mass set to 25 u, under restraints that keep the channel whole, its back bonds free of anions, the anions apart and the film unpolarised. Then r²SCAN relaxed it for up to about eight steps at one k-point, with the channel's inner planes held, and lined up the two sides by the potentials at their atoms. The insulator's edges are medians over 6 cells of the glass alone, which PET-MAD quenched and r²SCAN relaxed. They are from PBE0 with 1/ε∞ of exact exchange, in one snapshot of PET-MAD's zero-point and 300 K vibrations. The channel's edges are HSE06's at r²SCAN's lattice, with the valence edge raised as spin–orbit coupling raises r²SCAN's. The code is our DFT code, but for the channel's lattice and spin–orbit shift and the glass's ε∞, which are VASP's.", "check_against_measurements": {"summary": "This method failed its check, against internal photoemission from one group on 12 channels and photoemission from seven groups on silicon. Between channels, a change in the insulator's conduction edge over the channel's valence edge was 0.68 eV off (root mean square), where 0.5 was allowed and predicting no change gives 0.70. A change of insulator was 0.69 eV off for electrons, against 0.64, and 0.87 for holes, against 0.92. Without silica, both were about twice as far off as predicting no change. Against internal photoemission, the conduction edges of insulators other than silica lay 0.5 eV too low on silicon, on average, and 0.5 eV too high on germanium. Barriers for holes were 0.7 eV too high on average, and Al₂O₃'s and HfO₂'s on silicon 0.9 to 2.3 eV too high. Nine of the alloy channels weren't compared, SiGe among them. The channel's gap, which the barrier for electrons subtracts, is unchecked, as are the density, the permittivity and the bonds.", "properties": {}}, "caveats": ["The potential feels no long-range field, and it sets where the ions near the interface end up, and so the interface's dipole. Melting eight pairs again in r²SCAN moved their mean barriers by up to 0.7 eV, and the standard errors leave that out.", "A stack has a gap if r²SCAN gives it over 0.3 eV at its one k-point. The others are averaged in, and the mean is unsound if they are the majority.", "By our own rule, a cell is partly crystallised if its cations' strongest Bragg peak is over half a perfect crystal's. Glassy ones have 0.15 to 0.4 of it, and some lie between.", "The hybrid's gaps of these glasses can miss those of real films by about 2 eV either way. Silica's is 9.9 eV against a measured 8.9 (Afanas'ev and Stesmans, 2000)."], "against_photoemission": "This very pair wasn't compared. In the check's Sc₂O₃ on Si, the insulator's conduction edge over the channel's valence edge is 0.33 eV below one group's measured value, and the barrier for holes is 0.51 eV above what follows from that group's gap of the insulator. This design may miss by another amount.", "this_stack": {"electron_barrier_ev": 0.369, "hole_barrier_ev": 3.962, "r2scan_gap_at_one_k_point_ev": 0.385}, "mean_of_all_stacks": {"electron_barrier_ev": 0.519, "hole_barrier_ev": 3.813, "percent_with_a_gap": 80.0}, "partly_crystallised": false, "strongest_bragg_peak_of_the_cations": 0.254, "mean_atom_of_the_channel_faces": {"bonds_to_insulator_anions": 2.0, "bonds_to_insulator_cations": 0.0, "bonds_along_the_face": 0.0, "share_with_under_four_bonds": 0.0}, "largest_force_left_ev_angstrom": 0.45, "quench_ps": 14.4, "structure_from_learned_potential": {"lattice_angstrom": [[10.88, 0.0, 0.0], [0.0, 10.88, 0.0], [0.0, 0.0, 30.236]], "sites_fractional": [["Si", 0.0171, 0.0294, 0.4438], ["Si", 0.2345, 0.2278, 0.4535], ["Si", 0.0181, 0.5198, 0.4579], ["Si", 0.2247, 0.7325, 0.4465], ["Si", 0.5309, 0.0219, 0.4547], ["Si", 0.7323, 0.2341, 0.4459], ["Si", 0.514, 0.518, 0.4488], ["Si", 0.7286, 0.7209, 0.4569], ["Si", 0.1259, 0.3766, 0.4103], ["Si", 0.3796, 0.1216, 0.4086], ["Si", 0.1216, 0.8776, 0.4031], ["Si", 0.3744, 0.6278, 0.4043], ["Si", 0.6202, 0.3756, 0.4037], ["Si", 0.8726, 0.1301, 0.4006], ["Si", 0.6309, 0.873, 0.4098], ["Si", 0.8731, 0.62, 0.4097], ["Si", 0.0037, 0.2566, 0.3603], ["Si", 0.2537, 0.0007, 0.3607], ["Si", 0.9943, 0.7471, 0.3612], ["Si", 0.2491, 0.4982, 0.3613], ["Si", 0.496, 0.2486, 0.3604], ["Si", 0.7492, 0.9956, 0.3602], ["Si", 0.5023, 0.7547, 0.3614], ["Si", 0.7513, 0.4995, 0.3609], ["Si", 0.125, 0.125, 0.3148], ["Si", 0.375, 0.375, 0.3148], ["Si", 0.125, 0.625, 0.3148], ["Si", 0.375, 0.875, 0.3148], ["Si", 0.625, 0.125, 0.3148], ["Si", 0.875, 0.375, 0.3148], ["Si", 0.625, 0.625, 0.3148], ["Si", 0.875, 0.875, 0.3148], ["Si", 0.0, 0.0, 0.2699], ["Si", 0.25, 0.25, 0.2699], ["Si", 0.0, 0.5, 0.2699], ["Si", 0.25, 0.75, 0.2699], ["Si", 0.5, 0.0, 0.2699], ["Si", 0.75, 0.25, 0.2699], ["Si", 0.5, 0.5, 0.2699], ["Si", 0.75, 0.75, 0.2699], ["Si", 0.125, 0.375, 0.2249], ["Si", 0.375, 0.125, 0.2249], ["Si", 0.125, 0.875, 0.2249], ["Si", 0.375, 0.625, 0.2249], ["Si", 0.625, 0.375, 0.2249], ["Si", 0.875, 0.125, 0.2249], ["Si", 0.625, 0.875, 0.2249], ["Si", 0.875, 0.625, 0.2249], ["Si", 0.0, 0.25, 0.1799], ["Si", 0.25, 0.0, 0.1799], ["Si", 0.0, 0.75, 0.1799], ["Si", 0.25, 0.5, 0.1799], ["Si", 0.5, 0.25, 0.1799], ["Si", 0.75, 0.0, 0.1799], ["Si", 0.5, 0.75, 0.1799], ["Si", 0.75, 0.5, 0.1799], ["Si", 0.125, 0.125, 0.1349], ["Si", 0.375, 0.375, 0.1349], ["Si", 0.125, 0.625, 0.1349], ["Si", 0.375, 0.875, 0.1349], ["Si", 0.625, 0.125, 0.1349], ["Si", 0.875, 0.375, 0.1349], ["Si", 0.625, 0.625, 0.1349], ["Si", 0.875, 0.875, 0.1349], ["Si", 0.9986, 0.0024, 0.0876], ["Si", 0.2496, 0.2511, 0.0881], ["Si", 0.9967, 0.5038, 0.0901], ["Si", 0.2509, 0.7504, 0.0908], ["Si", 0.4942, 0.004, 0.0903], ["Si", 0.7534, 0.2524, 0.0867], ["Si", 0.5031, 0.4998, 0.0869], ["Si", 0.7489, 0.7513, 0.0881], ["Si", 0.1196, 0.3786, 0.0452], ["Si", 0.3747, 0.1272, 0.0414], ["Si", 0.1287, 0.8744, 0.0455], ["Si", 0.3784, 0.6342, 0.0442], ["Si", 0.6353, 0.3839, 0.0387], ["Si", 0.8806, 0.1282, 0.0388], ["Si", 0.6179, 0.8799, 0.046], ["Si", 0.8835, 0.6343, 0.0424], ["Si", 0.9876, 0.2808, 0.9924], ["Si", 0.2602, 0.9814, 0.9977], ["Si", 0.0312, 0.7372, 0.9955], ["Si", 0.2276, 0.5265, 0.0049], ["Si", 0.5316, 0.2257, 0.9985], ["Si", 0.7284, 0.0129, 0.0], ["Si", 0.4763, 0.7833, 0.9967], ["Si", 0.7891, 0.4985, 0.9926], ["Sc", 0.0664, 0.5299, 0.579], ["O", 0.1773, 0.9223, 0.782], ["Sc", 0.0785, 0.94, 0.9078], ["O", 0.139, 0.7, 0.6098], ["O", 0.0296, 0.9242, 0.6164], ["O", 0.1399, 0.4647, 0.7583], ["O", 0.678, 0.9043, 0.8767], ["O", 0.231, 0.8807, 0.8756], ["O", 0.9139, 0.8868, 0.8744], ["O", 0.3462, 0.5601, 0.8848], ["O", 0.6947, 0.9079, 0.7851], ["O", 0.9509, 0.9768, 0.4884], ["Nb", 0.0692, 0.0107, 0.6701], ["O", 0.2359, 0.1851, 0.7834], ["O", 0.6375, 0.4212, 0.823], ["Sc", 0.1268, 0.2591, 0.8867], ["Sc", 0.0863, 0.5436, 0.6995], ["Nb", 0.3957, 0.4042, 0.9178], ["O", 0.0234, 0.3581, 0.6889], ["Sc", 0.5114, 0.6645, 0.8915], ["O", 0.269, 0.7858, 0.4945], ["O", 0.1622, 0.7192, 0.7122], ["O", 0.42, 0.9733, 0.8069], ["O", 0.7118, 0.495, 0.5618], ["O", 0.7671, 0.1481, 0.7431], ["Nb", 0.2208, 0.7403, 0.5542], ["O", 0.4849, 0.271, 0.6431], ["Nb", 0.1003, 0.2985, 0.6337], ["O", 0.3586, 0.6248, 0.6681], ["O", 0.0522, 0.2574, 0.9447], ["O", 0.8098, 0.8116, 0.6164], ["O", 0.0791, 0.0989, 0.8606], ["Sc", 0.8056, 0.9594, 0.7332], ["Nb", 0.0015, 0.9479, 0.5479], ["O", 0.474, 0.2795, 0.9526], ["O", 0.0443, 0.783, 0.5396], ["Sc", 0.7498, 0.2768, 0.7978], ["O", 0.7234, 0.2592, 0.5777], ["O", 0.2506, 0.3184, 0.59], ["O", 0.9755, 0.8865, 0.6995], ["Sc", 0.3672, 0.4179, 0.6567], ["O", 0.8762, 0.3786, 0.9818], ["O", 0.6314, 0.1204, 0.9832], ["O", 0.5322, 0.7339, 0.9505], ["Sc", 0.5588, 0.7847, 0.7818], ["O", 0.9591, 0.6173, 0.7836], ["O", 0.9907, 0.7964, 0.948], ["Sc", 0.8402, 0.3796, 0.5403], ["O", 0.4542, 0.1068, 0.7114], ["O", 0.1299, 0.6259, 0.9838], ["O", 0.716, 0.7974, 0.7025], ["Sc", 0.0552, 0.7819, 0.7675], ["O", 0.1088, 0.4315, 0.8472], ["Nb", 0.322, 0.7833, 0.6926], ["O", 0.8028, 0.3009, 0.4856], ["O", 0.5539, 0.4796, 0.9068], ["Sc", 0.4112, 0.1311, 0.7755], ["O", 0.7765, 0.749, 0.5064], ["Sc", 0.7941, 0.7913, 0.9188], ["Sc", 0.3479, 0.4243, 0.5421], ["Nb", 0.6678, 0.8669, 0.6466], ["O", 0.3688, 0.8833, 0.9831], ["O", 0.8584, 0.4128, 0.8417], ["O", 0.4537, 0.4827, 0.597], ["O", 0.4961, 0.412, 0.7102], ["Sc", 0.7259, 0.497, 0.8831], ["O", 0.9633, 0.2966, 0.774], ["Sc", 0.971, 0.7469, 0.6394], ["O", 0.9926, 0.3501, 0.5883], ["O", 0.9235, 0.6191, 0.6884], ["O", 0.9178, 0.6127, 0.5942], ["O", 0.4883, 0.8302, 0.6591], ["Sc", 0.5857, 0.2429, 0.7042], ["O", 0.1234, 0.627, 0.4591], ["Sc", 0.7417, 0.5887, 0.7053], ["O", 0.6451, 0.5709, 0.6485], ["Sc", 0.3587, 0.128, 0.6553], ["O", 0.7418, 0.0164, 0.6706], ["O", 0.3066, 0.302, 0.8809], ["O", 0.3898, 0.0648, 0.5915], ["O", 0.4882, 0.9715, 0.5026], ["O", 0.451, 0.4624, 0.4926], ["O", 0.1676, 0.1316, 0.626], ["Nb", 0.7885, 0.9644, 0.8385], ["O", 0.1952, 0.7035, 0.8075], ["Nb", 0.9864, 0.4558, 0.8036], ["O", 0.2823, 0.2618, 0.5043], ["O", 0.612, 0.6185, 0.7571], ["Nb", 0.7734, 0.1286, 0.6141], ["O", 0.6392, 0.0129, 0.601], ["O", 0.9835, 0.4858, 0.5097], ["O", 0.7301, 0.2732, 0.6594], ["Sc", 0.6302, 0.4001, 0.6132], ["O", 0.2313, 0.5695, 0.544], ["O", 0.9327, 0.9402, 0.7854], ["Sc", 0.8678, 0.2637, 0.7071], ["O", 0.7805, 0.1342, 0.8387], ["O", 0.1229, 0.1271, 0.4605], ["Nb", 0.5462, 0.4548, 0.7712], ["Sc", 0.4878, 0.6605, 0.6196], ["O", 0.1598, 0.4744, 0.6401], ["O", 0.6913, 0.6663, 0.8712], ["Sc", 0.495, 0.9315, 0.5652], ["Sc", 0.2579, 0.5415, 0.8285], ["O", 0.2416, 0.9457, 0.6762], ["O", 0.1566, 0.0052, 0.5428], ["O", 0.6176, 0.6196, 0.4628], ["O", 0.7786, 0.5705, 0.9452], ["O", 0.2565, 0.2815, 0.6831], ["Sc", 0.0766, 0.0706, 0.7942], ["O", 0.7493, 0.4077, 0.7366], ["O", 0.9417, 0.1542, 0.6499], ["O", 0.2915, 0.4529, 0.9636], ["O", 0.8771, 0.063, 0.5705], ["O", 0.7742, 0.9245, 0.961], ["Sc", 0.7605, 0.6754, 0.5665], ["Sc", 0.15, 0.286, 0.7389], ["O", 0.3984, 0.7965, 0.7453], ["O", 0.6337, 0.1303, 0.4633], ["O", 0.6036, 0.7754, 0.5871], ["O", 0.0611, 0.1165, 0.723], ["O", 0.5548, 0.257, 0.7733], ["Sc", 0.2578, 0.1481, 0.5604], ["Nb", 0.3008, 0.8502, 0.8227], ["O", 0.3922, 0.4808, 0.7912], ["O", 0.3674, 0.7893, 0.5802], ["O", 0.4447, 0.7412, 0.8323], ["O", 0.1765, 0.0161, 0.9552]]}, "structure_after_r2scan": {"lattice_angstrom": [[10.88, 0.0, 0.0], [0.0, 10.88, 0.0], [0.0, 0.0, 30.236]], "sites_fractional": [["Si", 0.0224, 0.0259, 0.4441], ["Si", 0.2353, 0.2238, 0.449], ["Si", 0.0164, 0.5168, 0.4575], ["Si", 0.2267, 0.725, 0.4477], ["Si", 0.527, 0.02, 0.454], ["Si", 0.731, 0.227, 0.445], ["Si", 0.5161, 0.5187, 0.4501], ["Si", 0.7301, 0.7203, 0.4572], ["Si", 0.1231, 0.3747, 0.41], ["Si", 0.3803, 0.1189, 0.4064], ["Si", 0.1248, 0.873, 0.4045], ["Si", 0.3751, 0.6238, 0.4048], ["Si", 0.6209, 0.3745, 0.405], ["Si", 0.8762, 0.127, 0.4011], ["Si", 0.6302, 0.8709, 0.411], ["Si", 0.8729, 0.6192, 0.4101], ["Si", 0.0027, 0.2549, 0.3598], ["Si", 0.2521, 0.9982, 0.3601], ["Si", 0.9951, 0.746, 0.3614], ["Si", 0.2484, 0.4967, 0.3611], ["Si", 0.4977, 0.2495, 0.3599], ["Si", 0.7489, 0.9942, 0.3605], ["Si", 0.5018, 0.7533, 0.3616], ["Si", 0.7507, 0.4986, 0.361], ["Si", 0.125, 0.125, 0.3148], ["Si", 0.375, 0.375, 0.3148], ["Si", 0.125, 0.625, 0.3148], ["Si", 0.375, 0.875, 0.3148], ["Si", 0.625, 0.125, 0.3148], ["Si", 0.875, 0.375, 0.3148], ["Si", 0.625, 0.625, 0.3148], ["Si", 0.875, 0.875, 0.3148], ["Si", 0.0, 0.0, 0.2699], ["Si", 0.25, 0.25, 0.2699], ["Si", 0.0, 0.5, 0.2699], ["Si", 0.25, 0.75, 0.2699], ["Si", 0.5, 0.0, 0.2699], ["Si", 0.75, 0.25, 0.2699], ["Si", 0.5, 0.5, 0.2699], ["Si", 0.75, 0.75, 0.2699], ["Si", 0.125, 0.375, 0.2249], ["Si", 0.375, 0.125, 0.2249], ["Si", 0.125, 0.875, 0.2249], ["Si", 0.375, 0.625, 0.2249], ["Si", 0.625, 0.375, 0.2249], ["Si", 0.875, 0.125, 0.2249], ["Si", 0.625, 0.875, 0.2249], ["Si", 0.875, 0.625, 0.2249], ["Si", 0.0, 0.25, 0.1799], ["Si", 0.25, 0.0, 0.1799], ["Si", 0.0, 0.75, 0.1799], ["Si", 0.25, 0.5, 0.1799], ["Si", 0.5, 0.25, 0.1799], ["Si", 0.75, 0.0, 0.1799], ["Si", 0.5, 0.75, 0.1799], ["Si", 0.75, 0.5, 0.1799], ["Si", 0.125, 0.125, 0.1349], ["Si", 0.375, 0.375, 0.1349], ["Si", 0.125, 0.625, 0.1349], ["Si", 0.375, 0.875, 0.1349], ["Si", 0.625, 0.125, 0.1349], ["Si", 0.875, 0.375, 0.1349], ["Si", 0.625, 0.625, 0.1349], ["Si", 0.875, 0.875, 0.1349], ["Si", 0.9997, 0.001, 0.088], ["Si", 0.2506, 0.2488, 0.0884], ["Si", 0.9969, 0.5025, 0.0906], ["Si", 0.2519, 0.7498, 0.0909], ["Si", 0.4935, 0.0032, 0.0904], ["Si", 0.7537, 0.2515, 0.0869], ["Si", 0.5038, 0.4985, 0.0874], ["Si", 0.7489, 0.7506, 0.0888], ["Si", 0.1195, 0.3752, 0.0464], ["Si", 0.372, 0.1234, 0.0407], ["Si", 0.1281, 0.8723, 0.0455], ["Si", 0.3806, 0.6325, 0.0446], ["Si", 0.6332, 0.3809, 0.0387], ["Si", 0.8807, 0.1259, 0.0396], ["Si", 0.6176, 0.8774, 0.0469], ["Si", 0.8804, 0.6313, 0.043], ["Si", 0.987, 0.2775, 0.9946], ["Si", 0.2613, 0.9736, 0.997], ["Si", 0.0304, 0.731, 0.9978], ["Si", 0.2278, 0.5243, 0.0079], ["Si", 0.5307, 0.221, 0.9994], ["Si", 0.7281, 0.0102, 0.002], ["Si", 0.4798, 0.7795, 0.9974], ["Si", 0.7871, 0.4928, 0.9941], ["Sc", 0.0537, 0.5118, 0.5757], ["O", 0.1593, 0.8951, 0.7821], ["Sc", 0.0741, 0.9241, 0.9087], ["O", 0.1208, 0.6783, 0.6069], ["O", 0.9975, 0.9028, 0.6168], ["O", 0.1144, 0.4319, 0.7541], ["O", 0.6637, 0.8892, 0.8825], ["O", 0.2226, 0.8574, 0.8744], ["O", 0.9018, 0.869, 0.8767], ["O", 0.342, 0.5619, 0.8898], ["O", 0.6792, 0.8837, 0.7893], ["O", 0.9436, 0.9762, 0.487], ["Nb", 0.0443, 0.9816, 0.6701], ["O", 0.2111, 0.1579, 0.7798], ["O", 0.6238, 0.3932, 0.8248], ["Sc", 0.1211, 0.2426, 0.8883], ["Sc", 0.0675, 0.511, 0.6959], ["Nb", 0.3931, 0.4008, 0.9206], ["O", 0.005, 0.3251, 0.6835], ["Sc", 0.5111, 0.6635, 0.8919], ["O", 0.2836, 0.7688, 0.4956], ["O", 0.1449, 0.6818, 0.7128], ["O", 0.3965, 0.9574, 0.8043], ["O", 0.6966, 0.4822, 0.5623], ["O", 0.7458, 0.1225, 0.7438], ["Nb", 0.2142, 0.7216, 0.5529], ["O", 0.4711, 0.2576, 0.6411], ["Nb", 0.0874, 0.2734, 0.6282], ["O", 0.3407, 0.5991, 0.6661], ["O", 0.0502, 0.2482, 0.9465], ["O", 0.7795, 0.7714, 0.6253], ["O", 0.0714, 0.0818, 0.8617], ["Sc", 0.7889, 0.9348, 0.7367], ["Nb", 0.9699, 0.9566, 0.548], ["O", 0.4723, 0.2729, 0.9527], ["O", 0.0721, 0.8178, 0.5384], ["Sc", 0.7384, 0.252, 0.7984], ["O", 0.7174, 0.2405, 0.5778], ["O", 0.2347, 0.2795, 0.5855], ["O", 0.96, 0.8523, 0.702], ["Sc", 0.3562, 0.4039, 0.659], ["O", 0.8777, 0.3761, 0.9824], ["O", 0.6315, 0.117, 0.9839], ["O", 0.5431, 0.7302, 0.9518], ["Sc", 0.5495, 0.7596, 0.7751], ["O", 0.9417, 0.5944, 0.7831], ["O", 0.9876, 0.7865, 0.9497], ["Sc", 0.8293, 0.3697, 0.5397], ["O", 0.4322, 0.0909, 0.7076], ["O", 0.1308, 0.6217, 0.9856], ["O", 0.6776, 0.7812, 0.7093], ["Sc", 0.0416, 0.7545, 0.7675], ["O", 0.0934, 0.4088, 0.8468], ["Nb", 0.2997, 0.755, 0.6927], ["O", 0.8025, 0.2855, 0.4864], ["O", 0.5492, 0.4769, 0.9078], ["Sc", 0.3888, 0.1109, 0.7721], ["O", 0.7778, 0.7493, 0.5077], ["Sc", 0.7859, 0.7787, 0.9245], ["Sc", 0.3435, 0.4117, 0.5396], ["Nb", 0.6424, 0.8475, 0.6502], ["O", 0.3712, 0.8768, 0.9826], ["O", 0.8463, 0.3944, 0.8411], ["O", 0.4393, 0.4626, 0.5961], ["O", 0.4709, 0.3889, 0.7132], ["Sc", 0.7204, 0.4854, 0.8839], ["O", 0.9353, 0.278, 0.7721], ["Sc", 0.9531, 0.7206, 0.6384], ["O", 0.9758, 0.335, 0.5861], ["O", 0.9035, 0.5847, 0.6852], ["O", 0.9055, 0.6045, 0.5876], ["O", 0.4661, 0.8019, 0.6611], ["Sc", 0.5667, 0.2261, 0.7046], ["O", 0.119, 0.6274, 0.4634], ["Sc", 0.723, 0.5554, 0.7057], ["O", 0.6219, 0.5415, 0.6504], ["Sc", 0.3455, 0.1201, 0.6488], ["O", 0.7335, 0.9883, 0.6724], ["O", 0.2959, 0.3116, 0.8813], ["O", 0.3499, 0.0402, 0.585], ["O", 0.4801, 0.9745, 0.5029], ["O", 0.4527, 0.4675, 0.4949], ["O", 0.1501, 0.1081, 0.64], ["Nb", 0.7726, 0.94, 0.8422], ["O", 0.1856, 0.6749, 0.8091], ["Nb", 0.9734, 0.4339, 0.802], ["O", 0.2911, 0.2633, 0.4985], ["O", 0.5982, 0.5869, 0.7585], ["Nb", 0.7476, 0.1059, 0.6157], ["O", 0.5943, 0.0, 0.6112], ["O", 0.9763, 0.4763, 0.5086], ["O", 0.7087, 0.2485, 0.66], ["Sc", 0.6149, 0.3813, 0.6114], ["O", 0.2192, 0.5477, 0.543], ["O", 0.9173, 0.9123, 0.7875], ["Sc", 0.8508, 0.2307, 0.7061], ["O", 0.7731, 0.1103, 0.839], ["O", 0.1362, 0.1138, 0.4665], ["Nb", 0.5276, 0.4271, 0.7745], ["Sc", 0.4718, 0.6392, 0.6185], ["O", 0.145, 0.4476, 0.6358], ["O", 0.6889, 0.6534, 0.8708], ["Sc", 0.4764, 0.9177, 0.5641], ["Sc", 0.2482, 0.5182, 0.8372], ["O", 0.2094, 0.904, 0.6776], ["O", 0.0674, 0.0885, 0.5562], ["O", 0.6207, 0.6179, 0.4662], ["O", 0.7737, 0.5631, 0.9459], ["O", 0.2449, 0.2711, 0.682], ["Sc", 0.0587, 0.0425, 0.7957], ["O", 0.7245, 0.3783, 0.7349], ["O", 0.9135, 0.1249, 0.6443], ["O", 0.2922, 0.4465, 0.9672], ["O", 0.8125, 0.0029, 0.5704], ["O", 0.7759, 0.9202, 0.9633], ["Sc", 0.7425, 0.6637, 0.5647], ["Sc", 0.1265, 0.2553, 0.7343], ["O", 0.3758, 0.7694, 0.7457], ["O", 0.6299, 0.1273, 0.4636], ["O", 0.5848, 0.7617, 0.5873], ["O", 0.0181, 0.0916, 0.723], ["O", 0.5351, 0.233, 0.7738], ["Sc", 0.2399, 0.1341, 0.5442], ["Nb", 0.2906, 0.8246, 0.8212], ["O", 0.3776, 0.4594, 0.797], ["O", 0.3527, 0.7712, 0.5824], ["O", 0.4428, 0.7275, 0.8301], ["O", 0.1787, 0.0053, 0.9534]]}, "definitions": "The barrier for holes is the channel's valence edge less the insulator's, and that for electrons is the insulator's conduction edge less the channel's. By our own rule, the glass's valence edge passes over one filled level for every 20 anions, which in oxides usually puts it 0.2 to 0.7 eV under the highest, and with nitrogen can put it further. Its conduction edge passes over up to as many empty levels that are spread over fewer than ten atoms.", "run_times": ["r²SCAN and HSE06 on the channel's crystal in our DFT code (8 atoms): 26 s on 16 vCPUs (Intel Xeon).", "melt, quench and vibrations of the glass with PET-MAD, 6 runs (101 atoms): 1,791 to 2,035 s each on 4 vCPUs (AMD EPYC).", "r²SCAN relaxation of the glass in our DFT code, 6 runs (101 atoms): 154 to 974 s each on 16 vCPUs (AMD EPYC, Intel Xeon).", "levels of the glass in our DFT code, once with HSE06 and twice with dielectric-dependent PBE0, 6 runs (101 atoms): 238 to 1,320 s each on 16 vCPUs (AMD EPYC, Intel Xeon).", "melt and quench of the insulator on the channel with PET-MAD, 10 runs (216 atoms): 394 to 1,164 s each on 16 vCPUs (AMD EPYC, Intel Xeon).", "r²SCAN relaxation of the stack in our DFT code, 10 runs (216 atoms): 135 to 239 s each on 16 vCPUs (AMD EPYC, Intel Xeon)."]}